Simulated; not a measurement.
{"material": "amorphous SiO₂/largely crystalline HfO₂ with an oxide layer of 75% Ac and 25% Y", "family": "dipole layers between amorphous silica and largely crystalline hafnia", "design": {"dopant": "Y", "codopant": "Ac", "share": 75}, "added_cations_1e14_per_cm2": {"Ac": 5.44, "Y": 1.81}, "method": "Learned potentials made this structure. NEP89 quenched the two films, and PET-MAD relaxed them, and then, with every mass set to 25 u, melted the middle of the stack at 5000 K, held it at 3200 K for 4.5 ps, cooled it to 1400 K in 9 ps and then to 100 K, and relaxed it. r²SCAN at 500 eV (PAW, Γ point, dipole correction) then relaxed it for up to 12 steps, towards 0.12 eV/Å. Atoms tagged 0 stayed where the potentials put them, and those tagged 2 moved as one body. The undoped stacks' and crystalline oxides' values were calculated beforehand in the DFT code, with the same PAW files. A threshold shift is the vacuum step of a blank, which is the same stack with a layer of HfO₂, less this stack's.", "check_against_measurements": "This method missed its check: for six elements, differences between mean shifts were 0.32 V off, where 0.25 was allowed and predicting no change gives 0.44. That supports a large change's direction, and not its size. The other quantities are unchecked. No measured shift was compared for Ac. Measured with Y alone, in other stacks: −0.14 V for 0.1 nm of its oxide, and −0.22 V for 0.7 nm (Zheng et al., IEEE Transactions on Electron Devices, 2022).", "limits": "There is no silicon channel, gate metal or fixed charge, and the layer was put at the interface by hand. The potentials have no explicit long-range electrostatics. PET-MAD's energies favour large dipoles more than r²SCAN's do, so it probably exaggerates differences between layers. The slab's free faces can set its gap. The melt's height is fixed by an assumed volume for each oxide, which the added thickness mostly repeats.", "note": "This is one small glass. Its step scatters from glass to glass by 0.6 to 1.2 V, depending on the layer, so only the mean of many is a prediction. A state's shares are as the DFT code divides it among the atoms, and another division would give other shares.", "zero_of_the_shifts": "The blank only adds HfO₂ to HfO₂, which should shift nothing, yet its vacuum step lies 0.26 ± 0.05 V from that of the stack with no layer, for an unknown cause. So the zero of these shifts is unsure by about that much, and those from the blank were mostly more negative than the measured ones.", "threshold_shift_of_all_cells_V": {"mean": -0.555, "standard_error": 0.07, "cells": 128, "mean_from_the_stack_with_no_layer": -0.291}, "r2SCAN": {"vacuum_step_hafnia_less_silica_eV": -0.876, "slab_gap_eV": 3.817, "highest_filled_state_shares": {"Si": 0.0, "O": 0.95, "Hf": 0.03, "Ac": 0.01, "Y": 0.01}, "lowest_empty_state_shares": {"Si": 0.0, "O": 0.45, "Hf": 0.54, "Ac": 0.0, "Y": 0.0}, "threshold_shift_V": -0.528, "largest_force_left_eV_per_angstrom": 0.429, "dopants": {"Ac": {"effective_coordination_number": 5.88, "oxygen_bond_angstrom": 2.567, "share_of_its_oxygens_on_Si": 0.32, "share_of_its_oxygens_on_Hf": 0.68}, "Y": {"effective_coordination_number": 4.51, "oxygen_bond_angstrom": 2.275, "share_of_its_oxygens_on_Si": 0.3, "share_of_its_oxygens_on_Hf": 0.7}}, "Si_O_Si_bridges": 43, "oxygens_on_one_Si": 10, "O_O_bonds": 0}, "structure_from_the_learned_potentials": {"cell_angstrom": [10.5, 10.5, 30.0], "elements": "Si O Si O O Si Si O Si O O O O Si O Si O O O O Si O Si O O Si Si Si O O O O Si O O Si O O O Si O O O Si O Si O O O O O O O Si Si O O O O O O O Si Si Si O Si O O Si O O O Hf O O O Hf Hf O Hf O O O O O O O O O O Hf O O O Hf O O O Hf O O O O O Hf O O O Hf O Hf O Hf Hf O Hf O O O O O Hf Hf O Hf Hf O O O Hf O Hf Hf O O Hf O O O Hf O Hf Hf O Ac O Y O O Ac O Y Ac Ac O O Ac O Ac O O O O", "tags": "00001100011011111111101000011110101011010100110101001100111000000000110012211121221212212221111111212211222122122122121112221111221221122122211111111111111111111111", "positions_angstrom": [[4.75, 7.036, 8.788], [2.42, 5.132, 6.042], [0.911, 1.338, 6.307], [9.968, 1.146, 5.538], [7.856, 4.663, 13.14], [7.133, 5.484, 9.42], [4.015, 5.354, 6.42], [6.361, 6.863, 8.998], [9.177, 10.267, 5.971], [10.166, 7.36, 9.873], [1.939, 0.481, 13.145], [8.077, 5.046, 8.14], [8.306, 5.615, 10.541], [3.745, 1.218, 10.63], [5.985, 4.517, 10.213], [1.401, 9.445, 13.032], [2.233, 1.723, 10.9], [0.015, 9.559, 12.148], [3.159, 4.527, 10.363], [1.899, 8.931, 9.714], [1.868, 4.876, 9.432], [4.184, 5.686, 8.028], [3.134, 8.767, 10.789], [8.884, 2.545, 8.252], [4.571, 6.675, 5.631], [6.017, 2.934, 6.394], [1.333, 4.062, 6.635], [8.794, 5.963, 13.351], [9.681, 5.836, 14.74], [10.063, 6.12, 12.292], [4.276, 1.033, 9.14], [9.097, 10.41, 7.611], [9.69, 4.845, 16.058], [2.568, 8.235, 5.651], [10.375, 1.751, 12.167], [8.727, 3.839, 7.279], [2.395, 8.399, 12.212], [6.801, 1.295, 10.053], [7.56, 3.459, 6.19], [9.887, 5.974, 10.683], [10.188, 4.301, 6.642], [8.252, 0.322, 12.476], [1.618, 2.688, 5.801], [0.97, 7.788, 9.003], [1.893, 6.436, 9.0], [9.656, 0.356, 11.659], [4.386, 8.223, 7.727], [6.155, 3.154, 15.353], [6.209, 0.022, 7.646], [9.626, 0.611, 10.04], [0.701, 8.116, 7.469], [10.209, 9.089, 5.45], [0.434, 4.796, 10.248], [1.505, 1.875, 12.379], [6.171, 10.5, 6.016], [0.667, 1.459, 7.906], [7.879, 7.285, 13.44], [8.891, 3.5, 15.75], [4.135, 7.586, 10.228], [5.818, 1.536, 5.555], [7.659, 10.104, 5.441], [1.819, 3.884, 8.157], [4.148, 8.184, 6.105], [5.887, 1.155, 8.756], [1.2, 8.951, 6.165], [4.926, 4.071, 6.002], [9.696, 1.158, 8.497], [5.078, 9.391, 5.515], [1.119, 10.497, 17.667], [4.56, 4.181, 11.103], [1.77, 10.483, 6.176], [5.759, 2.565, 7.965], [1.255, 7.725, 20.758], [4.349, 2.463, 24.135], [0.348, 9.467, 22.547], [1.797, 3.908, 20.857], [4.136, 4.953, 19.796], [5.562, 6.079, 20.406], [7.015, 7.713, 23.032], [6.835, 6.048, 18.768], [4.351, 5.962, 24.134], [3.206, 0.714, 24.557], [9.12, 3.168, 20.469], [5.648, 7.712, 24.504], [9.332, 8.419, 19.07], [0.351, 5.965, 22.546], [5.599, 9.466, 22.548], [6.514, 8.774, 18.485], [0.396, 4.213, 24.501], [8.125, 2.463, 22.743], [8.127, 5.964, 22.741], [0.528, 2.388, 20.384], [4.484, 7.849, 20.328], [7.71, 3.074, 18.259], [4.658, 0.01, 19.366], [9.817, 7.503, 20.756], [8.977, 5.642, 17.314], [3.921, 9.577, 16.805], [8.455, 4.214, 24.554], [8.281, 4.669, 19.325], [5.596, 2.464, 22.548], [3.207, 7.714, 24.556], [0.793, 4.538, 16.219], [0.503, 3.119, 18.552], [0.346, 2.462, 22.544], [9.6, 2.462, 24.131], [3.204, 4.214, 24.559], [2.042, 7.463, 17.516], [5.646, 4.212, 24.504], [9.603, 9.462, 24.135], [7.723, 0.508, 18.082], [9.6, 5.962, 24.132], [0.399, 0.714, 24.504], [4.204, 2.862, 16.347], [1.764, 4.214, 23.031], [2.877, 9.464, 22.744], [5.904, 9.258, 20.406], [5.599, 5.963, 22.547], [5.538, 1.768, 17.512], [7.186, 7.697, 20.954], [9.842, 5.814, 19.871], [8.457, 0.715, 24.559], [4.351, 9.464, 24.133], [7.014, 0.714, 23.033], [3.818, 4.654, 15.57], [7.835, 7.459, 17.589], [7.564, 2.08, 16.436], [1.992, 0.972, 20.759], [2.874, 2.464, 22.746], [2.878, 5.962, 22.744], [8.059, 1.615, 19.734], [5.647, 0.715, 24.506], [1.763, 0.713, 23.029], [2.626, 8.399, 15.914], [2.816, 1.83, 15.577], [8.126, 9.464, 22.751], [1.766, 7.713, 23.03], [6.825, 0.624, 20.906], [8.457, 7.711, 24.558], [0.398, 7.715, 24.503], [7.013, 4.213, 23.03], [6.841, 4.42, 20.806], [5.669, 10.28, 17.364], [9.673, 10.155, 17.79], [1.829, 3.237, 13.098], [2.078, 5.304, 14.094], [1.195, 8.856, 14.514], [0.994, 2.112, 16.659], [9.476, 1.053, 16.315], [3.132, 3.1, 18.041], [4.118, 2.516, 20.192], [6.746, 0.191, 15.639], [7.97, 9.121, 14.668], [5.816, 5.604, 14.605], [7.245, 2.482, 12.0], [9.074, 8.72, 16.478], [3.89, 10.17, 11.175], [2.478, 9.342, 19.361], [9.788, 0.698, 19.71], [1.854, 5.238, 18.739], [6.78, 7.569, 15.944], [4.658, 4.863, 12.54], [3.579, 7.166, 14.795], [4.654, 2.494, 11.33]]}, "structure_after_r2SCAN": {"cell_angstrom": [10.5, 10.5, 30.0], "elements": "Si O Si O O Si Si O Si O O O O Si O Si O O O O Si O Si O O Si Si Si O O O O Si O O Si O O O Si O O O Si O Si O O O O O O O Si Si O O O O O O O Si Si Si O Si O O Si O O O Hf O O O Hf Hf O Hf O O O O O O O O O O Hf O O O Hf O O O Hf O O O O O Hf O O O Hf O Hf O Hf Hf O Hf O O O O O Hf Hf O Hf Hf O O O Hf O Hf Hf O O Hf O O O Hf O Hf Hf O Ac O Y O O Ac O Y Ac Ac O O Ac O Ac O O O O", "tags": "00001100011011111111101000011110101011010100110101001100111000000000110012211121221212212221111111212211222122122122121112221111221221122122211111111111111111111111", "positions_angstrom": [[4.75, 7.036, 8.788], [2.42, 5.132, 6.042], [0.911, 1.338, 6.307], [9.968, 1.146, 5.538], [7.942, 4.644, 13.133], [7.112, 5.472, 9.406], [4.015, 5.354, 6.42], [6.361, 6.863, 8.998], [9.177, 10.267, 5.971], [10.148, 7.374, 9.838], [1.943, 0.315, 13.086], [8.077, 5.046, 8.14], [8.26, 5.675, 10.535], [3.739, 1.18, 10.548], [5.932, 4.514, 10.11], [1.386, 9.297, 12.951], [2.207, 1.613, 10.839], [-0.061, 9.475, 12.163], [3.077, 4.513, 10.376], [1.911, 8.956, 9.652], [1.822, 4.877, 9.413], [4.184, 5.686, 8.028], [3.142, 8.759, 10.723], [8.884, 2.545, 8.252], [4.571, 6.675, 5.631], [6.017, 2.934, 6.394], [1.333, 4.062, 6.635], [9.022, 5.821, 13.31], [10.052, 5.529, 14.569], [10.213, 6.01, 12.174], [4.241, 1.009, 9.052], [9.097, 10.41, 7.611], [10.078, 4.449, 15.806], [2.568, 8.235, 5.651], [10.42, 1.67, 12.142], [8.727, 3.839, 7.279], [2.373, 8.31, 12.091], [6.736, 1.236, 10.09], [7.56, 3.459, 6.19], [9.852, 5.962, 10.599], [10.188, 4.301, 6.642], [8.297, 0.28, 12.508], [1.618, 2.688, 5.801], [0.97, 7.788, 9.003], [1.896, 6.443, 9.017], [9.641, 0.329, 11.623], [4.386, 8.223, 7.727], [6.61, 2.396, 14.762], [6.209, 0.022, 7.646], [9.64, 0.553, 10.011], [0.701, 8.116, 7.469], [10.209, 9.089, 5.45], [0.318, 4.756, 10.064], [1.54, 1.729, 12.342], [6.171, 10.5, 6.016], [0.667, 1.459, 7.906], [8.249, 7.229, 13.445], [9.327, 3.087, 15.447], [4.138, 7.561, 10.216], [5.818, 1.536, 5.555], [7.659, 10.104, 5.441], [1.819, 3.884, 8.157], [4.148, 8.184, 6.105], [5.887, 1.155, 8.756], [1.2, 8.951, 6.165], [4.926, 4.071, 6.002], [9.696, 1.158, 8.497], [5.078, 9.391, 5.515], [1.658, 9.989, 17.093], [4.543, 4.14, 10.996], [1.77, 10.483, 6.176], [5.759, 2.565, 7.965], [1.769, 7.289, 20.479], [4.846, 2.043, 23.814], [0.846, 9.047, 22.225], [2.301, 3.487, 20.504], [4.632, 4.554, 19.425], [6.026, 5.679, 20.094], [7.512, 7.293, 22.711], [7.299, 5.671, 18.499], [4.849, 5.542, 23.812], [3.703, 0.294, 24.235], [9.625, 2.748, 20.122], [6.145, 7.292, 24.183], [9.862, 8.049, 18.802], [0.848, 5.546, 22.225], [6.097, 9.046, 22.227], [7.087, 8.466, 18.269], [0.893, 3.793, 24.18], [8.622, 2.043, 22.422], [8.625, 5.544, 22.42], [1.04, 1.984, 20.041], [4.979, 7.466, 20.01], [8.177, 2.662, 17.937], [5.172, -0.364, 19.087], [10.327, 7.072, 20.44], [9.373, 5.208, 17.07], [4.353, 9.175, 16.601], [8.953, 3.794, 24.233], [8.731, 4.26, 19.009], [6.094, 2.045, 22.226], [3.704, 7.294, 24.234], [1.191, 4.189, 15.973], [1.013, 2.609, 18.171], [0.843, 2.042, 22.222], [10.098, 2.042, 23.81], [3.702, 3.794, 24.238], [2.407, 7.161, 17.256], [6.144, 3.793, 24.182], [10.101, 9.043, 23.813], [8.268, 0.127, 17.712], [10.097, 5.542, 23.81], [0.896, 0.295, 24.182], [4.745, 2.544, 15.923], [2.261, 3.794, 22.709], [3.374, 9.045, 22.423], [6.41, 8.88, 20.111], [6.097, 5.543, 22.226], [6.03, 1.354, 17.118], [7.676, 7.283, 20.654], [10.312, 5.392, 19.551], [8.955, 0.296, 24.237], [4.848, 9.044, 23.812], [7.511, 0.294, 22.712], [4.329, 4.428, 15.336], [8.306, 7.1, 17.345], [8.025, 1.635, 16.094], [2.484, 0.554, 20.448], [3.372, 2.045, 22.424], [3.375, 5.543, 22.423], [8.592, 1.192, 19.376], [6.144, 0.295, 24.184], [2.261, 0.293, 22.708], [2.749, 8.367, 15.804], [3.381, 1.488, 15.16], [8.623, 9.044, 22.429], [2.263, 7.294, 22.709], [7.385, 0.213, 20.583], [8.954, 7.291, 24.237], [0.895, 7.295, 24.181], [7.51, 3.794, 22.709], [7.306, 4.004, 20.499], [6.149, 9.825, 17.025], [10.186, 9.746, 17.444], [1.917, 3.013, 13.161], [2.32, 5.182, 13.885], [1.168, 8.642, 14.391], [1.545, 1.749, 16.22], [9.924, 0.528, 15.816], [3.619, 2.69, 17.613], [4.638, 2.117, 19.816], [7.237, -0.241, 15.341], [8.78, 9.119, 14.373], [5.874, 6.047, 14.341], [7.075, 2.409, 12.346], [9.588, 8.272, 16.248], [3.918, 10.138, 11.118], [3.0, 8.935, 19.145], [10.341, 0.28, 19.326], [2.372, 4.806, 18.339], [7.08, 7.422, 15.89], [4.68, 4.822, 12.428], [3.677, 7.145, 14.52], [4.588, 2.474, 11.242]]}, "run_times": ["melt and quench of 2 cells with the learned potential PET-MAD, 64 runs (164 atoms): 2,298 to 8,428 s each on 4 vCPUs (AMD EPYC, Intel Xeon).", "r²SCAN relaxation, 128 runs (164 atoms): 363 to 3,059 s each on 16 vCPUs (AMD EPYC, Intel Xeon).", "HSE06 single point, 4 runs (164 atoms): 1,008 to 1,417 s each on 16 vCPUs (AMD EPYC, Intel Xeon)."]}